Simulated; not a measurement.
{"formula": "Mg5AuZn4", "space_group": "P4/mmm", "property": "relaxed structure and formation energy", "method": {"name": "r²SCAN", "program": "dft", "known_error": "On alloys and other crystals with few anions or none in our tests, it missed measured formation enthalpies by 0.05 eV per atom and volumes by 1.5% on average. Its competing phases and elements may have used any of our builds. Put on one zero, their energies agreed within 0.13 meV per atom in nine of ten, but about one magnetic run in fifty ended in another state."}, "notes": ["A learned potential took the relaxation's first steps, and DFT finished it. No distortion of lower symmetry was looked for, except any that an order of spins or orbitals brings, so the crystal may be unstable against one.", "The values with spin–orbit coupling rest on a further run, with no atom moved. All the others leave it out.", "The hull is built from a list of measured and predicted phases of these elements, in the same method. Most of those were relaxed by a learned potential and then loosely by DFT, which in a few left the potential's cell as it was.", "In our tests the cohesive energies of 22 transition metals missed by 0.4 eV per atom on average, and a compound carries its elements' errors in proportion.", "The states at the Fermi level are averaged over about 0.1 eV.", "A label such as Mg1 counts that element's sites, in the structure's order.", "The formation energy is relative to hcp Mg, fcc Au and hcp Zn.", "Our list of phases has no other structure of this formula, so none was compared."], "structure": {"cell": {"a": 3.305, "c": 15.928}, "sites": [["Mg", "1a", 0, 0, 0], ["Mg", "2g", 0, 0, 0.2001], ["Mg", "2g", 0, 0, 0.4019], ["Au", "1d", 0.5, 0.5, 0.5], ["Zn", "2h", 0.5, 0.5, 0.0998], ["Zn", "2h", 0.5, 0.5, 0.3001]], "relaxed_in": "r²SCAN", "before_relaxation": {"source": "a calculated one from the Alexandria database", "space_group": "P4/mmm", "cell": {"a": 3.298, "c": 16.623}, "sites": [["Mg", "1a", 0, 0, 0], ["Mg", "2g", 0, 0, 0.1979], ["Mg", "2g", 0, 0, 0.4021], ["Au", "1d", 0.5, 0.5, 0.5], ["Zn", "2h", 0.5, 0.5, 0.0992], ["Zn", "2h", 0.5, 0.5, 0.2987]]}}, "values": {"formation_energy_eV_per_atom": -0.183, "energy_above_hull_meV_per_atom": 90, "cohesive_energy_eV_per_atom": 1.97, "band_gap_eV": 0.0, "states_at_fermi_level_per_eV_per_atom": 0.29, "unenhanced_sommerfeld_coefficient_mJ_per_K2_per_mol_of_atoms": 0.69, "density_g_per_cm3": 5.54, "volume_Å3_per_atom": 17.39, "magnetic_order": "none", "formation_energy_with_spin_orbit_eV_per_atom": -0.185, "band_gap_with_spin_orbit_eV": 0.0, "states_at_fermi_level_with_spin_orbit_per_eV_per_atom": 0.29, "dimensions_of_bonding": 3, "is_polar": false, "nearest_neighbours_Å": {"Mg–Au": 2.81, "Mg–Zn": 2.83}, "neighbours": {"Mg1": "8 Zn at 2.83 Å and 6 Mg (2 at 3.19 and 4 at 3.30 Å)", "Mg2": "8 Zn at 2.83 Å and 6 Mg (1 at 3.19, 1 at 3.21 and 4 at 3.30 Å)", "Mg3": "4 Au at 2.81 Å, 4 Zn at 2.84 Å and 6 Mg (1 at 3.13, 1 at 3.21 and 4 at 3.30 Å)", "Au": "8 Mg at 2.81 Å, 2 Zn at 3.18 Å and 4 Au at 3.30 Å", "Zn1": "8 Mg at 2.83 Å and 6 Zn (1 at 3.18, 1 at 3.19 and 4 at 3.30 Å)", "Zn2": "8 Mg (4 at 2.83 and 4 at 2.84 Å), 1 Au at 3.18 Å and 5 Zn (1 at 3.19 and 4 at 3.30 Å)"}, "lowest_mixture_of_other_formulas": [{"formula": "MgZn2", "space_group": "P6_3/mmc", "share_of_atoms": 0.6, "formation_energy_eV_per_atom": -0.165, "structure_is_from": "the Materials Project"}, {"formula": "Mg3Au", "space_group": "P6_3cm", "share_of_atoms": 0.4, "formation_energy_eV_per_atom": -0.434, "structure_is_from": "the Materials Project"}], "energy_above_that_mixture_meV_per_atom": 90}, "notes_on_the_results": {"notes": ["No lower state came from starting with parallel spins."]}, "run_times": {"relaxation_and_ground_state": ["The learned potential PET-MAD, first guess at the structure, which DFT may not use (10 atoms): 17 s on 4 vCPUs (Intel Xeon).", "r²SCAN single point, 5 runs (10 atoms): from 10 s (256 k-points, light settings) to 19 s (484 k-points) on 4 vCPUs (Intel Xeon), summing to 64 s.", "r²SCAN relaxation, 2 runs (10 atoms): 11 s (256 k-points, 5 steps) and 13 s (484 k-points, 4 steps) on 16 vCPUs (Intel Xeon).", "r²SCAN single point with band energies (10 atoms, 288 k-points, bands at 141 k-points): 6 s on 16 vCPUs (Intel Xeon).", "r²SCAN single point with density of states (10 atoms, 98 k-points, 784-point k-mesh for the density of states): 19 s on 4 vCPUs (Intel Xeon).", "r²SCAN+SOC single point with density of states (10 atoms, 98 k-points, 784-point k-mesh for the density of states): 30 s on 16 vCPUs (Intel Xeon).", "Together these used 23 vCPU-minutes."]}}